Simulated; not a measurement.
{"formula": "Ti2P", "space_group": "Pnma", "property": "plasma frequency and Fermi velocity", "method": {"name": "r²SCAN", "program": "The DFT code and BoltzTraP2 26.3.1", "known_error": "In our tests on 28 metals, its plasma frequencies missed the measured ones by 13% in the median and were mostly too high, most of all in the magnets Fe and FeSn, at 1.7 and 2.6 times the measured."}, "notes": ["BoltzTraP2 interpolated the bands from 212 irreducible k-points. The sums over the Fermi surface are at 300 K, without spin–orbit coupling. The plasma frequency is Drude's, unscreened. All electrons are taken to have one mean free path λ, which isn't calculated. Correlations that make electrons heavier are left out."], "structure": {"cell": {"a": 6.459, "b": 3.435, "c": 7.95}, "sites": [["Ti", "4c", 0.0396, 0.25, 0.1704], ["Ti", "4c", 0.1381, 0.25, 0.5636], ["P", "4c", 0.2519, 0.25, 0.8631]], "relaxed_in": "r²SCAN", "starting_structure": "a calculated one from the Open Quantum Materials Database"}, "values": {"plasma_frequency_eV": 2.95, "rms_fermi_velocity_1e5_m_per_s": 2.43, "resistivity_times_mean_free_path_1e-16_ohm_m2": 15.0, "lowest_plasma_frequency_eV": 2.44, "highest_plasma_frequency_eV": 3.32, "resistivity_times_mean_free_path_along_best_axis_1e-16_ohm_m2": 11.6, "resistivity_times_mean_free_path_along_worst_axis_1e-16_ohm_m2": 20.8}, "ground_state": {"method": "r²SCAN", "program": "dft", "energy_above_hull_meV_per_atom": 0, "magnetic_order": "none"}, "notes_on_the_results": {"notes": ["The plasma frequency is 3.32 eV along b, 3.02 along c and 2.44 along a, with a root mean square of 2.95. On their own k-mesh, these sums have 0.83 states per eV and atom at the Fermi level.", "The resistivity times λ is 11.6 × 10⁻¹⁶ Ω m² along b, 15.1 along c and 20.8 along a, with a harmonic mean of 15.0."]}, "run_times": {"this_property": ["r²SCAN single point with band energies, 3 runs (12 atoms, 270 k-points): from 9 s (bands at 84 k-points) to 17 s (bands at 320 k-points) on 16 vCPUs (AMD EPYC), summing to 35 s.", "BoltzTraP2, band interpolation and Boltzmann transport, 2 runs (12 atoms, 10 bands): 3 s (84 irreducible k-points) and 3 s (212 irreducible k-points) on 4 vCPUs (AMD EPYC).", "Together these used 9.7 vCPU-minutes."]}}